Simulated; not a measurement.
{"formula": "Sr3Ir4Ga4", "space_group": "I-43m", "property": "electron–phonon coupling and superconductivity", "method": {"name": "Harmonic phonons and their coupling to the electrons by linear response in PBEsol, with spin–orbit coupling, and then the isotropic Eliashberg equations, with an assumed μ* of 0.13, the conventional value (arXiv:cond-mat/9604124), which we take at the phonons' root mean square energy", "program": "dft", "known_error": "In our tests on 11 heavy superconductors it gave 0.4 to 3.4 times the measured transition temperatures, and typically 0.8 times."}, "notes": ["The mesh of phonons stands for a supercell 13 Å wide. The electrons' smearing of 0.4 eV, with which the phonons were calculated, can hide a weak charge-density wave. For the sums over the Fermi surface, the phonons and their coupling were interpolated onto a much denser mesh.", "Our own script gets the gap at 0 K, which is Δ and not 2Δ, from the isotropic transition by Mitrović's fit, the coherence length from that gap, and the penetration depth from λ and the plasma energy, as means over directions for a crystal without defects.", "It's in PBEsol since the DFT code's linear response in r²SCAN doesn't take spin–orbit coupling."], "caution": "Some of these results are doubtful; see the notes after them.", "values": {"electron_phonon_coupling_lambda": 0.52, "lambda_by_the_element_that_moves": {"Sr": 0.17, "Ir": 0.2, "Ga": 0.14}, "three_lowest_branches_share_of_lambda_percent": 17, "most_strongly_coupled_share_of_the_zone_that_gives_half_of_lambda_percent": 46, "superconducting_temperature_K": 1.0, "superconducting_temperature_at_other_mu_star_K": {"0.10": 1.7, "0.16": 0.55}, "superconducting_temperature_anisotropic_K": 1.0, "superconducting_temperature_by_mcmillans_formula_K": 1.2, "superconducting_temperature_by_allen_and_dynes_formula_K": 1.2, "superconducting_gap_meV": 0.16, "gap_spread_percent": 17, "london_penetration_depth_nm": 110, "coherence_length_nm": 210, "sommerfeld_coefficient_with_phonon_enhancement_mJ_per_K2_per_mol_of_formula_units": 26, "states_of_both_spins_at_fermi_level_per_eV_per_atom": 0.66, "plasma_energy_eV": 2.1, "root_mean_square_fermi_speed_1e6_m_per_s": 0.23, "coupling_weighted_logarithmic_mean_phonon_energy_meV": 12, "coupling_weighted_root_mean_square_phonon_energy_meV": 14, "lambda_times_mean_square_phonon_energy_meV2": 110, "phonon_energy_below_which_half_of_lambda_lies_meV": 13, "highest_phonon_energy_meV": 34}, "structure": {"cell": {"a": 7.75}, "sites": [["Sr", "6b", 0, 0.5, 0.5], ["Ir", "8c", 0.1279, 0.1279, 0.1279], ["Ga", "8c", 0.3086, 0.3086, 0.3086]], "relaxed_in": "r²SCAN", "starting_structure": "a calculated one from the Materials Project"}, "ground_state": {"method": "r²SCAN", "program": "dft", "energy_above_hull_meV_per_atom": 6, "magnetic_order": "none"}, "notes_on_the_results": {"notes": ["The values aren't for the structure given, but for the one to which it relaxes again in PBEsol without spin–orbit coupling, where its volume is 1.4% smaller.", "The density of states is averaged over much less than 0.1 eV, and a mean over that range differs from it.", "The anisotropic transition temperature is from equations that let the gap vary over the Fermi surface, and follow the density of states away from the Fermi level. At a quarter of that temperature, the middle 90% of the states at the Fermi level have gaps of 0.14 to 0.17 meV, a spread of 17% of their mean.", "With an eighth of the points on the mesh for the Fermi surface, λ comes out 12% lower, and the transition 0.5 K lower. The density of states on the mesh for the Fermi surface is 3% above the converged one, so λ is probably about as much too high. The figure that is given for the states at the Fermi level is the converged one, and not the mesh's. There were 2 runs, in which the phonons' mesh, the k-points and the Fermi surface's mesh stood for supercells of the following widths. At 13, 27 and 80 Å, the Fermi surface wasn't well resolved, and λ was 0.49. The run at 13, 27 and 107 Å gave this result. The phonons' own mesh wasn't refined."]}, "run_times": {"this_property": ["PBEsol single point, 2 runs (11 atoms): 10 s (4×4×4 k-mesh) and 20 s (8×8×8 k-mesh) on 4 vCPUs (AMD EPYC).", "PBEsol relaxation (11 atoms, 6×6×6 k-mesh, 4 steps): 16 s on 4 vCPUs (AMD EPYC).", "PBEsol+SOC DFPT electron–phonon coupling with its ground state, Boltzmann resistivity and Eliashberg equations, 2 runs (11 atoms, 4×4×4 k-mesh, 2×2×2 q-mesh): 5.1 h (12×12×12 fine k- and q-mesh) and 5.5 h (16×16×16 fine k- and q-mesh) on 60 vCPUs (Intel Xeon).", "Together these used 633 vCPU-hours.", "Of these, the runs added for the Boltzmann equation for a metal (methods run: PBEsol, PBEsol+SOC DFPT) used 306 vCPU-hours.", "Of these, the runs added for Eliashberg theory (methods run: PBEsol+SOC DFPT) used 327 vCPU-hours.", "A calculation may also rest on runs that weren't added for it."]}}